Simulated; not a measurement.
{"material": "β-Al₀.₇₅Ga₁.₂₅O₃/β-Ga₂O₃ on β-Al₀.₇₅Ga₁.₂₅O₃(001)", "family": "junctions of β-Ga₂O₃'s alloys", "design": {"substrate": "beta-Al0.75Ga1.25O3", "face": "001", "first": "beta-Al0.75Ga1.25O3", "second": "beta-Ga2O3"}, "junction": "β-Al₀.₇₅Ga₁.₂₅O₃/β-Ga₂O₃ on β-Al₀.₇₅Ga₁.₂₅O₃(001)", "structure": "β-gallia", "substrate": "β-Al₀.₇₅Ga₁.₂₅O₃", "face": "(001)", "method": {"program": "dft", "version": "0.2.0 for most permittivities and relaxations of superlattices", "settings": "PAW at 520 eV. Each layer is relaxed in r²SCAN as a strained bulk crystal. Its band edges are those of a dielectric-dependent hybrid, which is PBE0 with its share of exact exchange set once to the inverse of the layer's electronic permittivity in r²SCAN. r²SCAN adds the shifts from a finer k-mesh and from spin–orbit coupling. The potentials at the atoms of an r²SCAN superlattice line up the two layers, whose middles are held while the interfaces relax, and the barriers are the mean of its two interfaces'."}, "check_against_measurements": {"summary": "The barrier for electrons was compared with 10 measured junctions of β-(Al,Ga)₂O₃ on β-Ga₂O₃ (Bhuiyan et al., 2020, 2021 and 2023; Wakabayashi et al., 2018), each a valence offset from photoemission plus measured gaps, with up to 52% Al, which was rounded to eighths. Its mean error was 0.07 eV in a value and 0.12 eV in a change between two junctions, but nine of the ten come from one laboratory and are uncertain by 0.15 to 0.2 eV, and four are on (100), which isn't offered here since its calculated value depends by up to 0.2 eV on where the alloy's cell is cut. The barrier for holes, on which the type of alignment rests, failed its check, and the face's effect, alloys with In or more Al, other substrates and the gaps are unchecked.", "properties": {"barrier for electrons": {"bar": "met", "least_change_taken_as_resolved": "0.2 eV"}}, "failed": {"barrier for holes": "an error in a change of 0.133 eV, against a bar of 0.06 and 0.125 for predicting no change"}}, "warnings": "An alloy is one small ordered cell, the interfaces are undoped, and the atoms don't vibrate. Whether a layer could be grown, or would relax its strain, separate or take another structure, is untested.", "definitions": "The barrier for electrons is the second layer's conduction edge less the first's, and that for holes is the first's valence edge less the second's. Of the four methods, the last is the result, and the only one that the check against measurements speaks of. The substrate only sets the lattice in the plane. Strain is positive under tension, against a lattice that in an alloy is interpolated linearly between calculated ones.", "barriers_from_the_first_layer_into_the_second_eV": {"r²SCAN": {"electrons": -0.621, "holes": 0.128}, "HSE06": {"electrons": -0.591, "holes": 0.123}, "dielectric-dependent hybrid": {"electrons": -0.687, "holes": -0.04}, "that hybrid with spin–orbit coupling": {"electrons": -0.687, "holes": -0.039}}, "calculated_alignment": "between straddling and staggered, as one barrier is under 0.1 eV", "layers": [{"material": "β-Al₀.₇₅Ga₁.₂₅O₃", "is_an_ordered_model_of_an_alloy": true, "strains_along_the_cell_vectors_in_the_plane_percent": [0.0, 0.0], "principal_strains_in_the_plane_percent": [-0.0, 0.0], "strain_along_the_growth_percent": -0.12, "mean_bonds_A": {"Al–O": 1.936, "Ga–O": 1.987, "Ga–O in tetrahedra": 1.843}, "electronic_permittivity_r2scan": 3.45, "share_of_exact_exchange": 0.29, "orbitals_of_the_edges_r2scan": {"valence": {"O 2p": 0.98, "Ga 4p": 0.008}, "conduction": {"O 2s": 0.309, "O 2p": 0.052, "Al 3s": 0.131, "Ga 4s": 0.496, "Ga 4p": 0.011}}, "gap_eV": {"r²SCAN": 3.657, "HSE06": 4.79, "dielectric-dependent hybrid": 5.936, "that hybrid with spin–orbit coupling": 5.937}, "structure_before_relaxing_A": {"symbols": ["O", "O", "O", "O", "O", "O", "O", "O", "O", "O", "O", "O", "Al", "Al", "Al", "Ga", "Ga", "Ga", "Ga", "Ga"], "cell": [[12.086, 0.0, 0.0], [0.0, 2.991, 0.0], [-1.378429, 0.0, 5.569971]], "positions": [[1.842563, 0.0, 0.612697], [7.885563, 1.4955, 0.612697], [5.6404, 0.0, 1.431483], [11.6834, 1.4955, 1.431483], [9.392749, 0.0, 2.434077], [3.349749, 1.4955, 2.434077], [1.314823, 0.0, 3.135894], [7.357823, 1.4955, 3.135894], [5.067172, 0.0, 4.138489], [-0.975828, 1.4955, 4.138489], [8.865009, 0.0, 4.957274], [2.822009, 1.4955, 4.957274], [7.543933, 0.0, 1.748971], [1.500933, 1.4955, 1.748971], [3.163638, 0.0, 3.821], [9.206638, 1.4955, 3.821], [10.715682, 0.0, 1.141844], [4.672682, 1.4955, 1.141844], [-0.008111, 0.0, 4.428127], [6.034889, 1.4955, 4.428127]]}, "structure_after_relaxing_A": {"symbols": ["O", "O", "O", "O", "O", "O", "O", "O", "O", "O", "O", "O", "Al", "Al", "Al", "Ga", "Ga", "Ga", "Ga", "Ga"], "cell": [[12.086, 0.0, 0.0], [0.0, 2.991, 0.0], [-1.407807, 0.0, 5.5634]], "positions": [[1.835889, -0.0, 0.670861], [7.821627, 1.4955, 0.634397], [5.668664, 0.0, 1.426288], [11.758487, 1.4955, 1.457143], [9.334858, -0.0, 2.393443], [3.313077, 1.4955, 2.437972], [1.347938, 0.0, 3.127194], [7.315649, 1.4955, 3.090827], [4.972767, -0.0, 4.112704], [-0.989107, 1.4955, 4.137924], [8.827507, -0.0, 4.968665], [2.811166, 1.4955, 4.903993], [7.50264, 0.0, 1.741779], [1.508095, 1.4955, 1.780607], [3.153061, 0.0, 3.79119], [9.191885, 1.4955, 3.804368], [10.735992, 0.0, 1.164483], [4.650844, 1.4955, 1.124134], [0.026478, 0.0, 4.449962], [5.99441, 1.4955, 4.41607]]}}, {"material": "β-Ga₂O₃", "is_an_ordered_model_of_an_alloy": false, "strains_along_the_cell_vectors_in_the_plane_percent": [-1.37, -1.58], "principal_strains_in_the_plane_percent": [-1.58, -1.37], "strain_along_the_growth_percent": 0.97, "mean_bonds_A": {"Ga–O": 1.984, "Ga–O in tetrahedra": 1.837}, "electronic_permittivity_r2scan": 3.76, "share_of_exact_exchange": 0.266, "orbitals_of_the_edges_r2scan": {"valence": {"O 2p": 0.986, "Ga 3d": 0.007}, "conduction": {"O 2s": 0.322, "O 2p": 0.009, "Ga 4s": 0.651, "Ga 4p": 0.017}}, "gap_eV": {"r²SCAN": 3.164, "HSE06": 4.322, "dielectric-dependent hybrid": 5.209, "that hybrid with spin–orbit coupling": 5.21}, "structure_before_relaxing_A": {"symbols": ["O", "O", "O", "O", "O", "O", "O", "O", "O", "O", "O", "O", "Ga", "Ga", "Ga", "Ga", "Ga", "Ga", "Ga", "Ga"], "cell": [[12.086, 0.0, 0.0], [0.0, 2.991, 0.0], [-1.399046, 0.0, 5.691607]], "positions": [[1.840295, 0.0, 0.626077], [7.883295, 1.4955, 0.626077], [5.635101, 0.0, 1.462743], [11.678101, 1.4955, 1.462743], [9.383739, 0.0, 2.487232], [3.340739, 1.4955, 2.487232], [1.303215, 0.0, 3.204375], [7.346215, 1.4955, 3.204375], [5.051853, 0.0, 4.228864], [-0.991147, 1.4955, 4.228864], [8.846659, 0.0, 5.06553], [2.803659, 1.4955, 5.06553], [7.53746, 0.0, 1.787165], [1.49446, 1.4955, 1.787165], [3.149494, 0.0, 3.904442], [9.192494, 1.4955, 3.904442], [10.711456, 0.0, 1.166779], [4.668456, 1.4955, 1.166779], [-0.024502, 0.0, 4.524828], [6.018498, 1.4955, 4.524828]]}, "structure_after_relaxing_A": {"symbols": ["O", "O", "O", "O", "O", "O", "O", "O", "O", "O", "O", "O", "Ga", "Ga", "Ga", "Ga", "Ga", "Ga", "Ga", "Ga"], "cell": [[12.086, 0.0, 0.0], [0.0, 2.991, 0.0], [-1.382081, 0.0, 5.695658]], "positions": [[1.874314, 0.0, 0.633023], [7.917314, 1.4955, 0.633023], [5.635265, 0.0, 1.439405], [11.678265, 1.4955, 1.439405], [9.398307, -0.0, 2.49823], [3.355307, 1.4955, 2.49823], [1.305612, 0.0, 3.197428], [7.348612, 1.4955, 3.197428], [5.068653, -0.0, 4.256253], [-0.974347, 1.4955, 4.256253], [8.829605, -0.0, 5.062635], [2.786605, 1.4955, 5.062635], [7.519943, -0.0, 1.80161], [1.476943, 1.4955, 1.80161], [3.183976, 0.0, 3.894048], [9.226976, 1.4955, 3.894048], [10.671708, 0.0, 1.14091], [4.628708, 1.4955, 1.14091], [0.03221, 0.0, 4.554748], [6.07521, 1.4955, 4.554748]]}}], "superlattice": {"thicknesses_A": {"β-Al₀.₇₅Ga₁.₂₅O₃": 13.9, "β-Ga₂O₃": 14.2}, "atoms_held": [1, 4, 7, 10, 13, 16, 19, 21, 23, 25, 26, 28, 31, 34, 37, 39, 41, 44, 46, 48, 51, 53, 54, 56, 58, 60, 63, 66, 69, 72, 75, 78, 80, 82, 85, 88, 91, 93, 95, 98], "structure_before_relaxing_A": {"symbols": ["O", "O", "O", "O", "O", "O", "O", "O", "O", "O", "O", "O", "O", "O", "O", "O", "O", "O", "O", "O", "O", "O", "O", "O", "O", "O", "O", "O", "O", "O", "Al", "Al", "Al", "Al", "Al", "Al", "Al", "Al", "Ga", "Ga", "Ga", "Ga", "Ga", "Ga", "Ga", "Ga", "Ga", "Ga", "Ga", "Ga", "O", "O", "O", "O", "O", "O", "O", "O", "O", "O", "O", "O", "O", "O", "O", "O", "O", "O", "O", "O", "O", "O", "O", "O", "O", "O", "O", "O", "O", "O", "Ga", "Ga", "Ga", "Ga", "Ga", "Ga", "Ga", "Ga", "Ga", "Ga", "Ga", "Ga", "Ga", "Ga", "Ga", "Ga", "Ga", "Ga", "Ga", "Ga"], "cell": [[12.086, 0.0, 0.0], [0.0, 2.991, 0.0], [5.11128, 0.0, 28.147645]], "positions": [[1.835889, 0.0, 0.670861], [12.514082, 0.0, 6.234261], [11.106275, 0.0, 11.797661], [7.821627, 1.4955, 0.634397], [6.41382, 1.4955, 6.197797], [5.006013, 1.4955, 11.761197], [5.668664, 0.0, 1.426288], [4.260857, 0.0, 6.989688], [2.85305, 0.0, 12.553088], [11.758487, 1.4955, 1.457143], [10.35068, 1.4955, 7.020543], [8.942873, 1.4955, 12.583943], [9.334858, 0.0, 2.393443], [7.927051, 0.0, 7.956843], [6.519244, 0.0, 13.520243], [3.313077, 1.4955, 2.437972], [1.90527, 1.4955, 8.001372], [12.583463, 1.4955, 13.564772], [1.347938, 0.0, 3.127194], [12.026131, 0.0, 8.690594], [7.315649, 1.4955, 3.090827], [5.907842, 1.4955, 8.654227], [4.972767, 0.0, 4.112704], [3.56496, 0.0, 9.676104], [11.096893, 1.4955, 4.137924], [9.689086, 1.4955, 9.701324], [8.827507, 0.0, 4.968665], [7.4197, 0.0, 10.532065], [2.811166, 1.4955, 4.903993], [13.489359, 1.4955, 10.467393], [7.50264, 0.0, 1.741779], [6.094833, 0.0, 7.305179], [4.687026, 0.0, 12.868579], [1.508095, 1.4955, 1.780607], [12.186288, 1.4955, 7.344007], [10.778481, 1.4955, 12.907407], [3.153061, 0.0, 3.79119], [1.745254, 0.0, 9.35459], [9.191885, 1.4955, 3.804368], [7.784078, 1.4955, 9.367768], [10.735992, 0.0, 1.164483], [9.328185, 0.0, 6.727883], [7.920378, 0.0, 12.291283], [4.650844, 1.4955, 1.124134], [3.243037, 1.4955, 6.687534], [13.92123, 1.4955, 12.250934], [12.112478, 0.0, 4.449962], [10.704671, 0.0, 10.013362], [5.99441, 1.4955, 4.41607], [4.586603, 1.4955, 9.97947], [9.749756, 0.0, 17.389352], [8.367675, 0.0, 23.08501], [3.706756, 1.4955, 17.389352], [14.410675, 1.4955, 23.08501], [13.510707, 0.0, 18.195734], [12.128626, 0.0, 23.891392], [7.467707, 1.4955, 18.195734], [6.085626, 1.4955, 23.891392], [5.187749, 0.0, 19.254559], [15.891668, 0.0, 24.950217], [11.230749, 1.4955, 19.254559], [9.848668, 1.4955, 24.950217], [10.563135, 0.0, 14.258099], [9.181054, 0.0, 19.953757], [7.798973, 0.0, 25.649415], [4.520135, 1.4955, 14.258099], [15.224054, 1.4955, 19.953757], [13.841973, 1.4955, 25.649415], [14.326176, 0.0, 15.316924], [12.944095, 0.0, 21.012582], [11.562014, 0.0, 26.70824], [8.283176, 1.4955, 15.316924], [6.901095, 1.4955, 21.012582], [5.519014, 1.4955, 26.70824], [6.001128, 0.0, 16.123306], [4.619047, 0.0, 21.818964], [15.322966, 0.0, 27.514622], [12.044128, 1.4955, 16.123306], [10.662047, 1.4955, 21.818964], [9.279966, 1.4955, 27.514622], [15.395385, 0.0, 18.557939], [14.013304, 0.0, 24.253597], [9.352385, 1.4955, 18.557939], [7.970304, 1.4955, 24.253597], [12.441499, 0.0, 14.954719], [11.059418, 0.0, 20.650377], [9.677337, 0.0, 26.346035], [6.398499, 1.4955, 14.954719], [5.016418, 1.4955, 20.650377], [15.720337, 1.4955, 26.346035], [6.46115, 0.0, 17.897239], [5.079069, 0.0, 23.592897], [12.50415, 1.4955, 17.897239], [11.122069, 1.4955, 23.592897], [9.289733, 0.0, 15.615419], [7.907652, 0.0, 21.311077], [6.525571, 0.0, 27.006735], [3.246733, 1.4955, 15.615419], [13.950652, 1.4955, 21.311077], [12.568571, 1.4955, 27.006735]]}, "structure_after_relaxing_A": {"symbols": ["O", "O", "O", "O", "O", "O", "O", "O", "O", "O", "O", "O", "O", "O", "O", "O", "O", "O", "O", "O", "O", "O", "O", "O", "O", "O", "O", "O", "O", "O", "Al", "Al", "Al", "Al", "Al", "Al", "Al", "Al", "Ga", "Ga", "Ga", "Ga", "Ga", "Ga", "Ga", "Ga", "Ga", "Ga", "Ga", "Ga", "O", "O", "O", "O", "O", "O", "O", "O", "O", "O", "O", "O", "O", "O", "O", "O", "O", "O", "O", "O", "O", "O", "O", "O", "O", "O", "O", "O", "O", "O", "Ga", "Ga", "Ga", "Ga", "Ga", "Ga", "Ga", "Ga", "Ga", "Ga", "Ga", "Ga", "Ga", "Ga", "Ga", "Ga", "Ga", "Ga", "Ga", "Ga"], "cell": [[12.086, 0.0, 0.0], [0.0, 2.991, 0.0], [5.11128, 0.0, 28.147645]], "positions": [[1.818617, 0.0, 0.661032], [12.514082, 0.0, 6.234261], [11.093996, 0.0, 11.799827], [7.842796, 1.4955, 0.645044], [6.41382, 1.4955, 6.197797], [5.008678, 1.4955, 11.770317], [5.678843, 0.0, 1.417532], [4.260857, 0.0, 6.989688], [2.859931, 0.0, 12.575679], [11.745503, 1.4955, 1.445607], [10.35068, 1.4955, 7.020543], [8.927411, 1.4955, 12.587651], [9.340116, 0.0, 2.394052], [7.927051, 0.0, 7.956843], [6.527278, 0.0, 13.541073], [3.308134, 1.4955, 2.436666], [1.90527, 1.4955, 8.001372], [12.582625, 1.4955, 13.546648], [1.343782, 0.0, 3.122511], [12.026131, 0.0, 8.690594], [7.317036, 1.4955, 3.092844], [5.907842, 1.4955, 8.654227], [4.972034, 0.0, 4.106363], [3.56496, 0.0, 9.676104], [11.098496, 1.4955, 4.14095], [9.689086, 1.4955, 9.701324], [8.827507, 0.0, 4.968665], [7.414792, 0.0, 10.532386], [2.811166, 1.4955, 4.903993], [13.49564, 1.4955, 10.470888], [7.512242, 0.0, 1.747697], [6.094833, 0.0, 7.305179], [4.696516, 0.0, 12.8853], [1.497169, 1.4955, 1.768291], [12.186288, 1.4955, 7.344007], [10.761221, 1.4955, 12.909636], [3.147463, 0.0, 3.788397], [1.745254, 0.0, 9.35459], [9.197426, 1.4955, 3.803109], [7.784078, 1.4955, 9.367768], [10.724909, 0.0, 1.138697], [9.328185, 0.0, 6.727883], [7.911324, 0.0, 12.293616], [4.655526, 1.4955, 1.13833], [3.243037, 1.4955, 6.687534], [13.935382, 1.4955, 12.252326], [12.112478, 0.0, 4.449962], [10.703703, 0.0, 10.014437], [5.99441, 1.4955, 4.41607], [4.589273, 1.4955, 9.984437], [9.747041, 0.0, 17.384862], [8.367675, 0.0, 23.08501], [3.707277, 1.4955, 17.385143], [14.410675, 1.4955, 23.08501], [13.510707, 0.0, 18.195734], [12.130762, 0.0, 23.886548], [7.467707, 1.4955, 18.195734], [6.086288, 1.4955, 23.887024], [5.187749, 0.0, 19.254559], [15.892441, 0.0, 24.949896], [11.230749, 1.4955, 19.254559], [9.84584, 1.4955, 24.946776], [10.568811, 0.0, 14.244804], [9.181054, 0.0, 19.953757], [7.799429, 0.0, 25.654403], [4.519906, 1.4955, 14.231464], [15.224054, 1.4955, 19.953757], [13.846905, 1.4955, 25.657181], [14.325921, 0.0, 15.322077], [12.944095, 0.0, 21.012582], [11.560488, 0.0, 26.685354], [8.27516, 1.4955, 15.315962], [6.901095, 1.4955, 21.012582], [5.527429, 1.4955, 26.701657], [5.993343, 0.0, 16.123003], [4.619047, 0.0, 21.818964], [15.343238, 0.0, 27.522261], [12.043023, 1.4955, 16.124396], [10.662047, 1.4955, 21.818964], [9.279263, 1.4955, 27.517627], [15.395385, 0.0, 18.557939], [14.013914, 0.0, 24.256612], [9.352385, 1.4955, 18.557939], [7.969035, 1.4955, 24.255575], [12.442156, 0.0, 14.960117], [11.059418, 0.0, 20.650377], [9.676683, 0.0, 26.343598], [6.384711, 1.4955, 14.9564], [5.016418, 1.4955, 20.650377], [15.728184, 1.4955, 26.346261], [6.460808, 0.0, 17.898623], [5.079069, 0.0, 23.592897], [12.505452, 1.4955, 17.899463], [11.122069, 1.4955, 23.592897], [9.294806, 0.0, 15.608626], [7.907652, 0.0, 21.311077], [6.530915, 0.0, 27.020076], [3.257029, 1.4955, 15.606418], [13.950652, 1.4955, 21.311077], [12.561728, 1.4955, 27.007265]]}}, "run_times": ["r²SCAN relaxation of a strained layer in the DFT code, 2 runs (20 atoms): 31 to 34 s each on 16 vCPUs (AMD EPYC, Intel Xeon).", "r²SCAN bands and permittivity of a strained layer in the DFT code, 2 runs (20 atoms): 67 to 77 s each on 16 vCPUs (AMD EPYC).", "r²SCAN, HSE06, dielectric-dependent hybrid and spin–orbit levels of a strained layer in the DFT code, 2 runs (20 atoms): 63 to 105 s each on 16 vCPUs (AMD EPYC, Intel Xeon).", "r²SCAN relaxation of the superlattice (100 atoms): 248 s on 16 vCPUs (Intel Xeon)."]}